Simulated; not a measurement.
{"formula": "YMgNi4", "space_group": "F-43m", "property": "surface energy and work function", "of": {"face": "(1 1 1)", "terminations": ["Ni, with Y at 0.52 Å beneath it as cut", "Mg, with 3 Ni at 1.50 Å beneath it as cut"]}, "method": {"name": "r²SCAN on a slab", "program": "dft", "known_error": "In our r²SCAN tests on four faces of Fe and Ni, work functions were 0.25 to 1.0 eV too low, and Fe's mean surface energy matched measurement; other magnets' are untested."}, "notes": ["The slab was started in the crystal's magnetic order, and no other was tried at the face.", "The surface stress is rough: in our test on one face of a metal, it went from 0.8 to 1.9 N/m with the mesh and the thickness.", "The cut breaks 28.7 Mg–Ni (2.88 Å), 14.4 Ni–Ni (2.43 Å), 14.4 Y–Mg (3.01 Å) and 14.4 Y–Ni (2.88 Å) bonds per nm², for the two new faces together.", "The slab's two sides differ, so its energy and stress are their means, and any pair of numbers is in the order of the terminations.", "The slab is bare and stoichiometric. A learned potential (PET-OMat) chose its cut and starting positions, from which r²SCAN relaxed it, with its middle held. A reconstruction may have been missed, and no other thickness was tried."], "caution": "The crystal's structure or ground state is in some doubt; see the notes after the results.", "values": {"mean_surface_energy_J_per_m2": 1.9, "work_function_eV": [3.65, 3.14], "mean_tensile_surface_stress_averaged_over_directions_N_per_m": 2.3, "outer_atoms_move_out_from_slab_middle_A": [{"Ni": -0.18}, {"Mg": -0.14}]}, "structure": {"cell": {"a": 6.944}, "sites": [["Y", "4a", 0, 0, 0], ["Mg", "4c", 0.25, 0.25, 0.25], ["Ni", "16e", 0.6236, 0.6236, 0.6236]], "relaxed_in": "r²SCAN", "starting_structure": "a calculated one from the Materials Project", "slab": {"atoms": 18, "thickness_A": 12.0, "surface_cell": {"a": 4.91, "b": 4.91, "gamma": 120.0}}}, "ground_state": {"method": "r²SCAN", "program": "dft", "energy_above_hull_meV_per_atom": 0, "magnetic_order": "ferromagnetic", "kind_of_order_is_decided_in_this_method": false}, "notes_on_the_results": {"notes": ["Another cut of this face gives 1.84 J/m², as the mean of its two sides.", "Another cut of this face gives 1.92 J/m², as the mean of its two sides.", "The remaining notes are on the crystal's structure and ground state.", "The magnetic order is undecided, since the lowest states are too close to rank with confidence. DFT often gives a metal weak moments that the real one lacks, so this one's may not be real."]}, "run_times": {"this_property": ["The learned potential PET-OMat, first guess at the structure, which DFT may not use (6 atoms): 7 s on 4 vCPUs (AMD EPYC).", "The learned potential PET-OMat, screening and relaxations of candidate slabs, 3 runs (at most 96 atoms): from 58 s (1 face) to 2.5 min (7 faces) on 16 vCPUs (AMD EPYC), summing to 4.5 min.", "r²SCAN relaxation in a fixed cell, 8 runs (spin-polarised, cell with vacuum, 4 steps): from 47 s (18 atoms, 64 k-points) to 3.9 min (60 atoms, 20 k-points) on 16 vCPUs, summing to 14 min.", "r²SCAN single point, 12 runs (spin-polarised): from 18 s (18 atoms, 121 k-points, cell with vacuum) to 4.9 min (60 atoms, 42 k-points, cell with vacuum) on 16 vCPUs, summing to 22 min.", "r²SCAN single point, 2 runs (6 atoms, spin-polarised): 2.6 min (2,057 k-points) and 3.1 min (2,299 k-points) on 4 vCPUs (Intel Xeon).", "Together these used 11 vCPU-hours.", "These runs were for 8 cuts of its faces together."]}}